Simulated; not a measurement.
{"formula": "C4H8GeO8", "space_group": "P2_1/c", "property": "refractive index and optical absorption", "method": {"name": "r²SCAN+rVV10 by independent particles, moved to HSE06's gap, without excitons, local fields, phonons or spin–orbit coupling", "program": "dft", "known_error": "In our tests on three crystals of molecules or rare-gas atoms the refractive index was 6 to 9% too high, partly because their relaxed cells are denser than the measured ones."}, "notes": ["The onsets rest on HSE06's gap, which is too narrow in such crystals, and leave out excitons, which lower a real edge and so take back much of that error, or reverse it. In our two tests, that gap lay 0.3 and 0.4 eV above the measured edge of absorption.", "Coordinates of k are in the reciprocal axes of the conventional cell.", "The remaining notes are on the crystal's structure and ground state.", "In a crystal of molecules, the gap in r²SCAN+rVV10 was typically 35 to 45% narrower than by G₀W₀ in our tests."], "values": {"refractive_index_at_long_wavelengths": 1.61, "electronic_permittivity": 2.58, "refractive_index_at_589_nm": 1.62, "refractive_index_at_589_nm_by_polarisation": {"at 33° from a": 1.57, "along b": 1.64, "at 47° from c": 1.65}, "birefringence_at_long_wavelengths": 0.078, "birefringence_at_589_nm": 0.081, "abbe_number": 67, "onset_of_direct_absorption_at_1_per_μm_eV": 6.93, "onset_above_band_gap_eV": 0.06, "onset_of_direct_absorption_at_10_per_μm_eV": 7.15, "direct_absorption_at_589_nm_per_μm": 0, "efficiency_of_an_ideal_solar_cell_0.5_μm_thick_by_direct_absorption_percent": 0.0}, "structure": {"cell": {"a": 4.813, "b": 5.848, "c": 13.164, "beta": 104.38}, "sites": [["Ge", "2a", 0, 0, 0], ["H", "4e", 0.1205, 0.1959, 0.3764], ["H", "4e", 0.4013, 0.142, 0.2549], ["H", "4e", 0.397, 0.1231, 0.9099], ["H", "4e", 0.4691, 0.7163, 0.8423], ["C", "4e", 0.0879, 0.1704, 0.643], ["C", "4e", 0.3527, 0.1817, 0.1715], ["O", "4e", 0.0654, -0.0026, 0.6937], ["O", "4e", 0.1083, 0.7344, 0.939], ["O", "4e", 0.2271, 0.1925, 0.9303], ["O", "4e", 0.3167, 0.5214, 0.6113]], "relaxed_in": "r²SCAN+rVV10", "starting_structure": "a measured one from the Crystallography Open Database"}, "ground_state": {"method": "r²SCAN+rVV10", "program": "dft", "energy_above_hull_meV_per_atom": 114, "magnetic_order": "none"}, "notes_on_the_results": {"notes": ["Every transition is moved up by 1.33 eV, which makes the least direct gap 6.89 eV, as in HSE06. The band gap in HSE06 is 6.87 eV, and without phonons nothing is absorbed between the two.", "The transition across r²SCAN+rVV10's least direct gap, at a point near k = (0.08, 0.03, 0.25), is forbidden or nearly so: its Kane energy 2|p|²/m is under 0.01 eV. The first transition at that point whose mean Kane energy is 1 eV or more lies 1.96 eV higher.", "Some polarisation reaches 1 per μm at 6.91 eV, and at 7.05 eV all of them do, a spread of 0.14 eV. The first polarisation lies at 46° from a and the last along b, 90° apart.", "Up to 14 eV, the mean ε₂, smoothed by 0.1 eV, has 5 peaks, of which the lowest in energy and the most prominent are 0.88 at 7.6 eV, 2.8 at 8.4 eV, 1.5 at 9.7 eV and 2.1 at 10.6 eV.", "The remaining notes are on the crystal's structure and ground state.", "Its volume ends 7% smaller than in the measured structure from which it began. The calculation leaves out thermal and zero-point expansion."]}, "run_times": {"this_property": ["HSE06 single point with band energies (42 atoms, 18 k-points, bands at 10 k-points): 15 s on 16 vCPUs (AMD EPYC).", "r²SCAN+rVV10 single point with independent-particle optics (42 atoms, 48 k-points, 24-point k-mesh for the optics, 185 bands, k·p interpolation between the k-points): 39 s on 16 vCPUs (Intel Xeon).", "r²SCAN+rVV10 single point with independent-particle optics (42 atoms, 48 k-points, 1 k-point for the optics, 70 empty bands): 11 s on 16 vCPUs (AMD EPYC).", "Together these used 17 vCPU-minutes."]}}